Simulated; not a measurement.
{"formula": "C5H9N3", "space_group": "P2_1/c", "property": "electric field gradients and quadrupole couplings", "method": {"name": "r²SCAN+rVV10", "program": "dft", "known_error": "In our tests on 74 crystals, 83 quadrupole couplings of various elements lay typically 10% from the measured ones, and within 25% four times in five, though small ones can be far off."}, "notes": ["The gradients are for atoms at rest. Vzz is the tensor's principal value of largest size. A coupling is the size of eQVzz/h, for the isotope's tabulated quadrupole moment Q (Stone, IAEA, INDC(NDS)-0833, 2021). A site's number counts its element's sites in the structure's order.", "Our tests had no ²H, and no ¹⁴N in a molecule. Where water or a CH₃, NH₃ or NH₄ group turns, a measured coupling is an average, and can be far smaller.", "The remaining notes are on the crystal's structure and ground state.", "In a crystal of molecules, the gap in r²SCAN+rVV10 was typically 35 to 45% narrower than by G₀W₀ in our tests."], "caution": "Some of these results are doubtful; see the notes after them.", "values": {"sites": {"C1": {"Vzz_1e21_V_per_m2": 2.2, "asymmetry": 0.44}, "C2": {"Vzz_1e21_V_per_m2": 2.59, "asymmetry": 0.2}, "C3": {"Vzz_1e21_V_per_m2": 2.3, "asymmetry": 0.89}, "C4": {"Vzz_1e21_V_per_m2": 2.64, "asymmetry": 0.45}, "C5": {"Vzz_1e21_V_per_m2": 2.92, "asymmetry": 0.37}, "H1": {"Vzz_1e21_V_per_m2": 2.65, "asymmetry": 0.04, "isotope": "2H", "quadrupole_coupling_size_MHz": 0.183, "highest_NQR_line_MHz": 0.139}, "H2": {"Vzz_1e21_V_per_m2": 2.74, "asymmetry": 0.04, "isotope": "2H", "quadrupole_coupling_size_MHz": 0.189, "highest_NQR_line_MHz": 0.144}, "H3": {"Vzz_1e21_V_per_m2": 2.65, "asymmetry": 0.05, "isotope": "2H", "quadrupole_coupling_size_MHz": 0.183, "highest_NQR_line_MHz": 0.14}, "H4": {"Vzz_1e21_V_per_m2": 2.67, "asymmetry": 0.03, "isotope": "2H", "quadrupole_coupling_size_MHz": 0.184, "highest_NQR_line_MHz": 0.14}, "H5": {"Vzz_1e21_V_per_m2": 2.67, "asymmetry": 0.04, "isotope": "2H", "quadrupole_coupling_size_MHz": 0.184, "highest_NQR_line_MHz": 0.14}, "H6": {"Vzz_1e21_V_per_m2": 2.59, "asymmetry": 0.05, "isotope": "2H", "quadrupole_coupling_size_MHz": 0.179, "highest_NQR_line_MHz": 0.137}, "H7": {"Vzz_1e21_V_per_m2": 2.71, "asymmetry": 0.05, "isotope": "2H", "quadrupole_coupling_size_MHz": 0.187, "highest_NQR_line_MHz": 0.143}, "H8": {"Vzz_1e21_V_per_m2": 2.5, "asymmetry": 0.26, "isotope": "2H", "quadrupole_coupling_size_MHz": 0.173, "highest_NQR_line_MHz": 0.141}, "H9": {"Vzz_1e21_V_per_m2": 2.71, "asymmetry": 0.03, "isotope": "2H", "quadrupole_coupling_size_MHz": 0.187, "highest_NQR_line_MHz": 0.142}, "N1": {"Vzz_1e21_V_per_m2": 6.59, "asymmetry": 0.23, "Vzz_axis": "at 45° to its shortest bond (to C)", "isotope": "14N", "quadrupole_coupling_size_MHz": 3.26, "highest_NQR_line_MHz": 2.63}, "N2": {"Vzz_1e21_V_per_m2": -10.1, "asymmetry": 0.09, "Vzz_axis": "at 73° to its shortest bond (to C)", "isotope": "14N", "quadrupole_coupling_size_MHz": 5.0, "highest_NQR_line_MHz": 3.86}, "N3": {"Vzz_1e21_V_per_m2": -9.17, "asymmetry": 0.39, "Vzz_axis": "at 82° to the line to its nearest atom, an H", "isotope": "14N", "quadrupole_coupling_size_MHz": 4.53, "highest_NQR_line_MHz": 3.84}}}, "structure": {"cell": {"a": 6.93, "b": 10.119, "c": 7.235, "beta": 100.66}, "sites": [["C", "4e", 0.0424, 0.0938, 0.284], ["C", "4e", 0.059, 0.2464, 0.2888], ["C", "4e", 0.3541, 0.1469, 0.3638], ["C", "4e", 0.3863, 0.127, 0.8712], ["C", "4e", 0.4097, 0.6921, 0.5691], ["H", "4e", -0.0015, 0.0585, 0.1384], ["H", "4e", 0.0339, 0.7042, 0.8294], ["H", "4e", 0.0248, 0.2126, 0.9195], ["H", "4e", 0.0668, 0.5574, 0.1369], ["H", "4e", 0.3136, 0.6665, 0.6677], ["H", "4e", 0.33, 0.0896, 0.9938], ["H", "4e", 0.3394, 0.6605, 0.4283], ["H", "4e", 0.366, 0.5967, -0.0089], ["H", "4e", 0.3892, 0.0466, 0.7713], ["N", "4e", 0.2407, 0.4549, 0.8658], ["N", "4e", 0.267, 0.2375, 0.786], ["N", "4e", 0.4534, 0.6662, 0.0722]], "relaxed_in": "r²SCAN+rVV10", "starting_structure": "a measured one from the Crystallography Open Database"}, "ground_state": {"method": "r²SCAN+rVV10", "program": "dft", "energy_above_hull_meV_per_atom": 167, "magnetic_order": "none"}, "notes_on_the_results": {"notes": ["By Löwdin's projections, N1's p orbital along the axis of Vzz holds 1.10 electrons, and the two across it 1.47 each on average; N2's p orbital along the axis of Vzz holds 1.65 electrons, and the two across it 1.15 each on average; N3's p orbital along the axis of Vzz holds 1.67 electrons, and the two across it 1.22 each on average. These counts move charge from anions to cations, so they compare only between sites with like neighbours, and to about 0.03 electron. In our tests such counts followed large changes of a gradient, but not always those of about 10%.", "Where the asymmetry is near 1, Vzz's sign and axis say little.", "The remaining notes are on the crystal's structure and ground state.", "Its volume ends 8% smaller than in the measured structure from which it began. The calculation leaves out thermal and zero-point expansion.", "Another structure of this formula, in space group P2_12_12_1, made of separate C₅H₉N₃ molecules whose atoms are bonded differently, lies 31 meV per atom below the crystal."]}, "run_times": {"this_property": ["r²SCAN+rVV10 single point with electric field gradients (68 atoms, 90 k-points): 16 s on 16 vCPUs (AMD EPYC).", "r²SCAN+rVV10 single point (68 atoms, 90 k-points): 29 s on 16 vCPUs (AMD EPYC).", "Together these used 12 vCPU-minutes."]}}